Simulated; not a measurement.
{"step": "CH3CH(CH3)NCH* → CH3C(CH3)NCH* + H*", "face": "NiSi(111)", "about": "Part of a network of reactions for the thermal atomic layer deposition of NiSi on itself. The slab was cut from the crystal at rev-vdW-DF2's lattice (a = 5.156, b = 3.364, c = 5.600 Å), and is 8.2 Å thick, with its lowest 57% of atoms held and Ni and Si outermost. In rev-vdW-DF2 it had the lowest surface energy, by only 1 to 3%, of 39 endings of 9 low-index faces that aren't polar, each in its smallest cell, at chemical potentials midway between those of the film's equilibria with its two neighbouring solids. In rev-vdW-DF2's tests of this slab with Cl, CO and an adatom, a finer k-mesh than the energies' moved an energy of adsorption by up to 0.01 eV (0.8%), a wider cell (where the site was the same) by 0.009 eV (0.7%), and more held layers by 0.03 eV (2.3%), where the percentages are of those energies' mean size.", "method": "Plane-wave PAW DFT in our DFT code. rev-vdW-DF2 made the structures and vibrations, from starts that learned potentials proposed, and r²SCAN+rVV10, optB88-vdW and RPBE are single points on those structures. optB88-vdW is close kin to rev-vdW-DF2, so their agreement shows little, and RPBE has no dispersion, so it binds large fragments too weakly. A star marks what is adsorbed. Each fragment is alone in its cell on a clean face, where a film that grows is crowded and rough. Energies are electronic, with no zero-point energy unless they say so. The slab is Ni42Si48, with its lowest 51 atoms held, in a cell of 1.16 nm² by 25 Å, with a dipole correction. Its k-mesh is 2×2 shifted for structures and 3×3 shifted for energies, which are extrapolated from a Gaussian smearing of 0.2 eV. Each energy had a search for lower electronic states. rev-vdW-DF2's also tested for a magnet, and the other methods have spin only where it found one. Wavenumbers are with the slab held still, so by the reduced mass the stretch of a bond to one of its atoms is too low, by up to about half where that atom is much the lighter. Reactants and products are each at their lowest found, and apart, from runs that aren't among those timed here. Atoms count as bonded within 1.22 times the sum of their covalent radii plus 0.1 Å, and hollows of different stacking aren't told apart.", "search": "The learned potential PET-MAD began 18 scans and 40 guesses with the bonds half made, and refined the lowest, which it also tried at 24 other places. Another learned potential climbed from 32 copies of the lowest tops. DFT tried 3 of the lowest paths, and a lower one may exist. Moves between sites and conformers are taken to be faster than the step. One calculator jumped between all these structures, which is the likely cause of any warning on its trajectory's energy.", "known_errors": ["Against 15 barriers of small molecules on Ru, Rh, Ir and NiAl, derived from measurements (three are those of functionals that match molecular beams, one of them RPBE), the mean absolute error was 0.41 eV (46% of the mean size) in rev-vdW-DF2, 0.50 (55%) in r²SCAN+rVV10, 0.35 (39%) in optB88-vdW and 0.16 (18%) in RPBE. On average rev-vdW-DF2 put the 7 from the gas 0.56 eV (77%) too low, the 5 splittings on the surface 0.29 eV (31%) too low and the 3 recombinations 0.28 eV (22%) too high. In rev-vdW-DF2, 29 differences between them of over 0.2 eV (0.87 on average) were 58% off, and 86% had the right sign. So rev-vdW-DF2 missed our pass mark (0.2 eV and 25%, with differences under 50% off and 85% right in sign). RPBE met it. Trends between faces are barely tested. No measured case had a halogen, a precursor or a large ligand, or was on Mo or a silicide.", "A random 162 steps were searched again on PET-MAD alone, about three times as hard and from another seed. In rev-vdW-DF2 its top was over 0.1 eV lower (about 14% of a typical barrier) in 24, and that much higher in 11. Only 10 of the lower ones were converged saddles that lead to the products, and those were at most 0.5 eV lower.", "As a test of the program alone, VASP made r²SCAN+rVV10 single points on the same structures for 1099 steps of smaller fragments without spin. Its barriers differed from our DFT code's by a mean 0.004 eV (0.6% of their mean size), and by at most 0.03."], "outcome": "The top is a saddle that was converged on DFT's forces, with a negative curvature along its mode. DFT relaxations from its two sides gave the structures before and after it. Those could stop at 0.05 eV/Å, so either may be a shelf and no true minimum.", "top_above_the_reactants_eV": {"rev-vdW-DF2": 1.01, "r²SCAN+rVV10": 1.05, "optB88-vdW": 1.03, "RPBE": 1.2, "range": "0.19 eV, 18% of their mean size (0.04 eV without RPBE)"}, "reaction_energy_eV": {"rev-vdW-DF2": -0.09, "r²SCAN+rVV10": -0.18, "optB88-vdW": -0.07, "RPBE": -0.15, "range": "0.11 eV, 90% of their mean size (0.11 eV without RPBE)", "signs": "agree"}, "rates": {"about": "By transition-state theory, at kT/h over the highest in free energy of the top and the two sides, with no tunnelling, diffusion or count of equivalent paths. Where two fragments meet, a constant is per site, and is to be multiplied by both coverages. The adsorbate's atoms vibrate harmonically on a rigid slab, with imaginary modes and those under 50 cm⁻¹ raised to that, which understates the entropy of what is loosely bound.", "°C": [200, 300, 400], "forward": {"rev-vdW-DF2_zero_point_change_to_the_top_eV": -0.16, "rev-vdW-DF2_prefactor_over_the_top_at_300_°C_per_s": "1.3e+12", "log10_rate_constant_per_s": {"rev-vdW-DF2": [3.0, 4.7, 5.8], "r²SCAN+rVV10": [2.6, 4.3, 5.5], "optB88-vdW": [2.9, 4.5, 5.7], "RPBE": [1.0, 3.0, 4.4], "range": [2.0, 1.7, 1.4], "range_without_RPBE": [0.4, 0.4, 0.3]}}, "backward": {"rev-vdW-DF2_zero_point_change_to_the_top_eV": -0.05, "rev-vdW-DF2_prefactor_over_the_top_at_300_°C_per_s": "9.0e+11", "log10_rate_constant_per_s": {"rev-vdW-DF2": [0.8, 2.8, 4.1], "r²SCAN+rVV10": [-0.6, 1.6, 3.1], "optB88-vdW": [0.9, 2.8, 4.2], "RPBE": [-1.9, 0.5, 2.2], "range": [2.8, 2.3, 2.0], "range_without_RPBE": [1.5, 1.2, 1.1]}}}, "in_rev-vdW-DF2": {"apart": {"CH3CH(CH3)NCH*": "C to 2 Si; N to 1 Si", "CH3C(CH3)NCH*": "C to 2 Si; N to 1 Si", "H*": "H to 1 Si"}, "along_the_path": {"before": {"eV_against_the_top_on_the_structures_mesh": -0.86, "parting_C4–H5_Å": 1.11, "bonded": "C to 2 Si; N to 1 Si"}, "top": {"eV_against_the_top_on_the_structures_mesh": 0.0, "parting_C4–H5_Å": 1.67, "bonded": "C to 2 Si; N to 1 Si; H to 1 Si"}, "after": {"eV_against_the_top_on_the_structures_mesh": -0.41, "parting_C4–H5_Å": 3.11, "bonded": "C to 2 Si; N to 1 Si; H to 1 Si"}}, "at_the_top": {"bonds_to_the_slab_Å": {"C1–Si(s)": [1.92, 1.98], "N3–Si(s)": [1.86], "H5–Si(s)": [1.66]}, "own_bonds_Å": {"C1–N3": 1.49, "N3–C4": 1.36, "C4–C6": 1.51, "C4–C10": 1.5}, "bader_charge_e": -1.97, "bader_charges_e": {"C1": -0.92, "N3": -1.35, "C4": 0.47, "C6": 0.02, "C10": 0.02}, "work_function_eV": {"clean": 4.92, "with_it": 4.03}, "largest_move_of_a_slab_atom_Å": 0.4, "wavenumbers_cm-1": "709i 106 139 159 206 229 242 281 341 431 512 540 609 662 834 844 849 895 928 979 1006 1053 1173 1235 1244 1349 1360 1382 1414 1417 1441 1453 2914 2922 2977 2988 2996 3026 3033", "structure_Å": "C1 0.00 0.00 1.04; H2 -0.53 -0.35 1.94; N3 0.97 1.09 1.36; C4 0.61 2.09 2.20; H5 -0.04 3.28 1.22; C6 1.73 2.93 2.76; H7 1.37 3.92 3.06; H8 2.56 3.04 2.06; H9 2.13 2.42 3.66; C10 -0.60 1.94 3.08; H11 -0.43 1.14 3.83; H12 -0.79 2.88 3.61; H13 -1.50 1.68 2.50; Si(s) -1.10 0.72 -0.36; Si(s) 0.78 -1.38 -0.13; Si(s) 2.14 1.32 -0.06; Si(s) -0.61 3.79 -0.25"}}, "run_times": ["a search for a fragment's poses with the learned potential PET-MAD (103 atoms): 629 s on 16 vCPUs (AMD EPYC).", "a search for a step's saddles with the learned potential PET-MAD (103 atoms): 834 s on 16 vCPUs (AMD EPYC).", "rev-vdW-DF2 search for a saddle and its ends in our DFT code, with the learned potential PET-MAD choosing the steps (103 atoms): 1,208 s on 16 vCPUs (Intel Xeon).", "rev-vdW-DF2 relaxation of a slab in our DFT code (90 atoms): 40 s on 16 vCPUs (AMD EPYC).", "rev-vdW-DF2 single point on a slab in our DFT code, with a search for lower electronic states, 3 runs (90 to 103 atoms): 27 to 675 s each on 16 vCPUs (AMD EPYC, Intel Xeon).", "r²SCAN+rVV10 single point on a slab in our DFT code, with a search for lower electronic states, 2 runs (90 to 103 atoms): 126 to 143 s each on 16 vCPUs (AMD EPYC).", "optB88-vdW single point on a slab in our DFT code, with a search for lower electronic states, 2 runs (90 to 103 atoms): 44 to 144 s each on 16 vCPUs (AMD EPYC, Intel Xeon).", "RPBE single point on a slab in our DFT code, with a search for lower electronic states, 2 runs (90 to 103 atoms): 29 to 148 s each on 16 vCPUs (AMD EPYC, Intel Xeon).", "searches for saddles and their ends with a learned potential, and not DFT (103 atoms): 19 s on one shared H100.", "rev-vdW-DF2 force constants of an adsorbate by finite differences in our DFT code, 3 runs (103 atoms): 552 to 1,227 s each on 16 vCPUs (AMD EPYC, Intel Xeon)."]}